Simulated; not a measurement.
{"title": "A matched pair for the selective deposition of Mo: MoCl₅, with NMe₃ as the inhibitor, on TiN(100) and on Al₂O₃", "precursor": "MoCl₅ [molybdenum pentachloride]", "inhibitor": "NMe₃ [trimethylamine]", "series": ["Selective deposition: MoCl₅ [molybdenum pentachloride], after each inhibitor, on two surfaces. The first is bare TiN(100), and the second is amorphous Al₂O₃ with 7.2 OH per nm²"], "method": "Plane-wave PAW DFT, on periodic slabs. Learned potentials quenched any glass and proposed the poses and paths, and r²SCAN+rVV10 refined the lowest, so it gives the structures, bond lengths and charges. The other functionals' energies are single points on those structures, with hybrids only where the slab has a gap. A lower pose or path may exist, and only a few sorts of first reaction were searched. On a layer those were up to three sorts at what is left of the surface, and one attack on the inhibitor.", "known_errors": "Such calculations failed our test of whether they predict a measured selectivity. A kinetic rule, which we fixed beforehand, turned their energies into a call of growth on one surface, on the other, or with no selectivity. It was right for 22 of 50 published cases (44%), where always saying “no selectivity” is right for 25. Of the 25 selective cases it got 6 and had 3 backwards, and it called 9 of the other 25 selective. Where all the functionals agreed it was right for 19 of 38. On 24 further cases it got 11, as does that same guess. This tests the slabs, the energies and that rule together, and says nothing of any one energy's accuracy. The simpler comparisons of rates that are given here weren't tested themselves, and neither they nor the methods' agreement should be read as a forecast of whether or where a film grows. Each surface is one small, ideal patch, which is taken to stay as it is. A rate is that of the most reactive site that was found, however scarce, so a face with few such sites can seem as reactive as one with many. Steps, grain boundaries, dirt, later reactions, the precursor's decomposition in the gas and the growth of nuclei are left out, so a ratio of first steps' rates isn't a film's selectivity. This method's transition states missed our check against measurements: r²SCAN+rVV10 put 18 of 19, mostly of small molecules on silicon and metals, lower against the gas than experiments do, and was off by 0.38 eV on average (76% of their mean size, or 3.7 decades in a rate at 250 °C), and rev-vdW-DF2 by 0.30 eV (59%). A second check judged r²SCAN+rVV10's mean errors by pass marks that we fixed beforehand. Its measurements are mostly of small molecules, and its desorptions mostly of weakly bound ones, near 200 K. The 55 free-energy barriers to desorption from metals were 22% off, mostly too high, which passes, but is no better than guessing one value for all (rev-vdW-DF2 was 30% off, mostly too low, and misses). Without Au and Ag r²SCAN+rVV10's error is 32%, which would miss. The 31 on bare oxides and graphite were 18% off, which passes (rev-vdW-DF2 was 29% off, and misses). The 20 prefactors of desorption were 1.5 decades off, mostly too high, which only just passes, but is no better than guessing one value for all. The 16 free-energy barriers to a first reaction on metals were 26% off, mostly too low, which misses (rev-vdW-DF2 was 26% off, mostly too low, and misses). The 14 free-energy barriers to a layer's decomposition on metals were 51% off, mostly too high, which misses, and is no better than guessing one value for all (rev-vdW-DF2 was 50% off, and misses). The worst was four times too high, in a perfect layer that left its fragments no free site, and 3 more layers gave no value. The 10 chances that a precursor reacts at a collision were 4.2 decades off, too high in 8, which misses, and is no better than guessing one value for all (rev-vdW-DF2 was 4.0 decades off, too high in 8, and misses). About half of those references are our estimates from the dose that saturates a face, whereas the calculation is for its best site. The 12 chances that H₂ or CH₄ reacts at a collision with a metal were 1.6 decades off, too high in 12, which passes (rev-vdW-DF2 was 1.0 decades off, too high in 10, and passes). The 43 full layers' densities were 27% off, which misses. On metals the outcome was right for 42 of 43 molecules that react on heating, and 18 of 27 that leave whole, which misses. Another 5 of its slowest cases hadn't ended. No rate was checked for a precursor of Mo, Ru or Hf, on a native oxide, or for any precursor on a layer. The Al₂O₃ slab isn't in its lowest form. The values here count from the slab as it was prepared, unless they say otherwise.", "definitions": "Energies are electronic ones, in eV, with no zero-point term. A binding energy, a top and a reaction energy count from the surface and the molecule apart, and are negative where they lie lower. A reaction's top is its highest saddle, or what stands in for one, and its products may lie higher still. Its barrier is that top above the whole molecule's bound state, as it's given. No barrier was searched between that state and the gas or a path's start, so the desorption barrier is taken as the binding's size. A reaction's values are those of the site where its path was followed, and its product may lie lower at another. A table of the fastest reaction's rates takes each method's own fastest at each temperature. But on a layer each reaction's way in from the gas was followed too, and gives the top where it's the harder step. A star marks what is bound to the surface, and ·H a molecule or ligand that has taken up a hydrogen.", "rates": {"about": "Rates are by transition-state theory, from each named method's energies on r²SCAN+rVV10's structures, with a value for each temperature. The spread is the range of the methods' logarithms. rev-vdW-DF2 and optB88-vdW are close kin, so their agreement shows little. Gases are ideal, with their translation, rigid rotation, symmetry number and spin. Calculated vibrations are r²SCAN+rVV10's harmonic ones, of the whole molecule and of the surface's light atoms that it engages. A small imaginary one counts as real, and any under 50 cm⁻¹ is raised to that. Estimated vibrations come from a rule of ours, which turns a gas's rigid motions into soft vibrations and is fitted to calculated ones, so their prefactors are only typical ones. On 919 calculated states, most of them outside that fit, it misses the free energy's thermal part by 12% on average (about 13-fold in a rate at 280 °C), and by far more with bulky ligands, so it's shifted to match a like calculated state where there is one. Every site is taken to cover 0.2 nm², to match the calculated one, to ignore its neighbours and to trap each molecule that strikes it while it's empty. Desorption follows from that by detailed balance. “At once” marks a constant over kT/h, about 10¹³ s⁻¹, where this theory fails and no spread is given. A reaction's rate is how fast an unreacted site is converted for good, if that were its only reaction. A product can fall back until its by-product leaves, or until a further step uses it up, which is assumed to take a second. Only the time that a site spends unreacted is counted, so a rate can exceed that step's. An H atom that splits off an arriving molecule on a metal is assumed not to return. The rate includes the wait for a molecule, so it can't exceed the collisions, and methods that all reach that limit may still differ on the barrier. Tunnelling, other conformers and a weakly bound molecule's free gliding are left out, so the spread isn't the whole error. These are single steps on an ideal face, and not rates of growth.", "celsius": [250, 400, 550], "pressures_Pa": {"precursor": 10, "inhibitor": 100}}, "surfaces": {"TiN(100)": {"is": "bare TiN(100)", "work_function_eV": {"r²SCAN+rVV10": 2.79}}, "Al₂O₃": {"is": "amorphous Al₂O₃ with 7.2 OH per nm²", "note": "This is one patch of 1.1 nm² of one glass, whose sites differ from each other and from other patches'.", "its_form_here": "These are the values of another form of the surface, 0.15 eV below the prepared one in r²SCAN+rVV10, to which it relaxed once a molecule was taken off.", "slab's_band_edges_from_the_vacuum_eV": {"r²SCAN+rVV10": {"highest_filled": -6.02, "lowest_empty": -1.62}, "HSE06-D3(BJ)": {"highest_filled": -6.81, "lowest_empty": -1.44}}}}, "precursor_on_the_clean_surfaces": {"TiN(100)": {"cell": "1.16 nm², 104 atoms before the gas, 3×3 k-points and 510 eV", "whole_molecule": {"held_by": "4 bonds between its Cl and the face's Ti and 1 bond between its Mo and the face's N", "shortest_distances_Å": {"its Cl to the face's Ti": 2.42, "its Mo to the face's N": 2.23}, "its_most_stretched_bond": "Mo–Cl, by 10%", "bader_charge_of_the_bound_molecule_e": -1.43, "binding_energy_eV": {"r²SCAN+rVV10": -6.57, "rev-vdW-DF2": -5.69, "optB88-vdW": -5.89, "spread": "0.88 eV (13%)"}, "vibrations": "calculated", "desorption": {"log10_prefactor_per_second_at_400_C": 18.9, "log10_rate_constant_per_second": {"r²SCAN+rVV10": [-43.1, -29.3, -20.5], "rev-vdW-DF2": [-34.6, -22.7, -15.1], "optB88-vdW": [-36.6, -24.2, -16.4], "spread": [8.5, 6.6, 5.4]}}}, "fastest_reaction_by_r²SCAN+rVV10_at_400_C": {"equation": "MoCl₅ → MoCl₄* + Cl*", "doubts": ["Some of these results are doubtful; see the notes after them."], "sort": "scission of its Mo–Cl bond", "lengths_at_its_top_Å": {"Mo–Cl, parting": 3.46}, "bader_charge_of_the_gas's_atoms_at_its_end_e": -1.78, "top_eV": {"r²SCAN+rVV10": -5.63, "rev-vdW-DF2": -4.83, "optB88-vdW": -5.07, "spread": "0.80 eV (14%)"}, "reaction_energy_eV": {"r²SCAN+rVV10": -6.79, "rev-vdW-DF2": -5.97, "optB88-vdW": -6.19, "spread": "0.82 eV (12%)"}, "vibrations": "calculated", "log10_prefactor_per_second_at_400_C": 12.8, "notes_on_the_results": {"doubts": ["By r²SCAN+rVV10 at 400 °C its product mostly falls back, so its rate rests on the assumed further step, and would be higher if that is quicker."]}}}}, "inhibitor_on_the_clean_surfaces": {"TiN(100)": {"cell": "1.16 nm², 104 atoms before the gas, 3×3 k-points and 510 eV", "whole_molecule": {"held_by": "1 bond between its N and the face's Ti", "shortest_distances_Å": {"its N to the face's Ti": 2.45}, "bader_charge_of_the_bound_molecule_e": -0.02, "binding_energy_eV": {"r²SCAN+rVV10": -1.12, "rev-vdW-DF2": -0.97, "optB88-vdW": -1.09, "spread": "0.15 eV (13%)"}, "vibrations": "calculated", "desorption": {"log10_prefactor_per_second_at_400_C": 16.6, "log10_rate_constant_per_second": {"r²SCAN+rVV10": [7.3, 9.4, 10.7], "rev-vdW-DF2": [8.7, 10.5, 11.6], "optB88-vdW": [7.5, 9.6, 10.8], "spread": [1.4, 1.1, 0.9]}}}, "fastest_reaction_by_r²SCAN+rVV10_at_400_C": {"equation": "NMe₃ → C₃H₈N* + H*, by C–H scission, on the face's metal atoms", "doubts": ["Some of these results are doubtful; see the notes after them."], "sort": "scission of one of its C–H bonds on the face's metal atoms", "lengths_at_its_top_Å": {"C–H, parting": 1.71}, "bader_charge_of_the_gas's_atoms_at_its_end_e": -1.03, "barrier_eV": {"r²SCAN+rVV10": 1.9, "rev-vdW-DF2": 1.89, "optB88-vdW": 1.9, "spread": "0.01 eV (1%)"}, "top_eV": {"r²SCAN+rVV10": 0.78, "rev-vdW-DF2": 0.92, "optB88-vdW": 0.81, "spread": "0.14 eV (18%)"}, "reaction_energy_eV": {"r²SCAN+rVV10": -0.38, "rev-vdW-DF2": -0.03, "optB88-vdW": -0.25, "spread": "0.35 eV (92%)"}, "vibrations": "calculated", "log10_prefactor_per_second_at_400_C": 12.6, "notes_on_the_results": {"doubts": ["By r²SCAN+rVV10 at 400 °C its H could return within a second, so its rate holds only if that H is carried off."]}}, "log10_rate_of_the_fastest_reaction_per_site_per_second": {"r²SCAN+rVV10": [-6.0, -4.4, -3.4], "rev-vdW-DF2": [-7.3, -5.4, -4.2], "optB88-vdW": [-6.2, -4.6, -3.5], "spread": [1.3, 1.0, 0.8]}, "other_reactions": [{"equation": "NMe₃ → C₃H₈N* + H*, by C–H scission, with the H going to the face's N", "r²SCAN+rVV10": {"top_eV": 0.36, "reaction_energy_eV": 0.3}, "notes_on_the_results": {"doubts": ["At 400 °C its product mostly falls back."]}}]}, "Al₂O₃": {"cell": "1.11 nm², 111 atoms before the gas, 1×1 k-points and 540 eV", "whole_molecule": {"held_by": "1 bond between its N and the face's Al", "shortest_distances_Å": {"its N to the face's Al": 2.1}, "bader_charge_of_the_bound_molecule_e": 0.02, "binding_energy_eV": {"r²SCAN+rVV10": -1.41, "rev-vdW-DF2": -1.3, "optB88-vdW": -1.47, "HSE06-D3(BJ)": -1.35, "ωB97M-V": -1.5, "spread": "0.20 eV (14%)"}, "vibrations": "calculated", "desorption": {"log10_prefactor_per_second_at_400_C": 17.2, "log10_rate_constant_per_second": {"r²SCAN+rVV10": [5.3, 8.0, 9.7], "rev-vdW-DF2": [6.4, 8.9, 10.4], "optB88-vdW": [4.8, 7.5, 9.3], "HSE06-D3(BJ)": [6.0, 8.5, 10.0], "ωB97M-V": [4.5, 7.3, 9.1], "spread": [1.9, 1.6, 1.3]}}}, "reactions": "None was found, of the sorts that are searched."}}, "inhibitor_layers": {"TiN(100)": {"form": "a layer of C₃H₈N from NMe₃, held by C–Ti and N–Ti bonds (NMe₃ → C₃H₈N* + ½ H₂)", "doubts": ["Some of these results are doubtful; see the notes after them."], "molecules_in_the_cell": 5, "molecules_per_nm2": 2.8, "height_Å": 4.0, "bonds_to_the_face": {"C–Ti": {"for_each_molecule": 1.0, "mean_Å": 2.23}, "N–Ti": {"for_each_molecule": 1.0, "mean_Å": 2.36}}, "share_of_the_face_hidden_from_above": 0.78, "widest_opening_from_above_Å": 2.3, "widest_opening_with_one_missing_Å": 5.2, "energy_of_adding_the_first_eV": {"r²SCAN+rVV10": -0.42, "rev-vdW-DF2": -0.22, "optB88-vdW": -0.37, "spread": "0.20 eV (48%)"}, "notes_on_the_results": {"doubts": ["By r²SCAN+rVV10 this form wouldn't be taken up in 100 s at 100 Pa and then stay for a second, between 100 and 300 °C, so the layer may not form.", "The program warned of the cell with 1 molecule (density in vacuum).", "The program warned of the cell with 2 molecules (density in vacuum).", "The program warned of the cell with 3 molecules (density in vacuum).", "The program warned of the cell with 4 molecules (density in vacuum).", "The program warned of the cell with 5 molecules (density in vacuum).", "The program warned of the cell with 6 molecules (density in vacuum)."]}}, "Al₂O₃": {"form": "a layer of whole NMe₃ molecules (NMe₃ → NMe₃*)", "doubts": ["Some of these results are doubtful; see the notes after them."], "molecules_in_the_cell": 1, "molecules_per_nm2": 0.9, "height_Å": 2.6, "bonds_to_the_face": {"N–Al": {"for_each_molecule": 1.0, "mean_Å": 2.1}}, "share_of_the_face_hidden_from_above": 0.26, "widest_opening_from_above_Å": 8.5, "face's_protons_left_in_the_cell": {"O–H": 8}, "energy_of_adding_the_first_eV": {"r²SCAN+rVV10": -1.41, "rev-vdW-DF2": -1.3, "optB88-vdW": -1.47, "HSE06-D3(BJ)": -1.35, "ωB97M-V": -1.5, "spread": "0.20 eV (14%)"}, "notes_on_the_results": {"doubts": ["By r²SCAN+rVV10 this form wouldn't be taken up in 100 s at 100 Pa and then stay for a second, between 100 and 300 °C, so the layer may not form.", "The layer that we call full hides 26% of the face, not counting the face's own groups, and has an opening 8.5 Å wide. Molecules in another form might fill that."]}}}, "precursor_on_a_full_layer": {"TiN(100)": "It wasn't calculated, since this layer isn't shown to stay at any of these temperatures, by any of the methods.", "Al₂O₃": "It wasn't calculated, since this layer isn't shown to stay at any of these temperatures, by any of the methods."}, "precursor_on_a_layer_with_one_molecule_missing": {"TiN(100)": "It wasn't calculated, since this layer isn't shown to stay at any of these temperatures, by any of the methods.", "Al₂O₃": "It wasn't calculated, since this layer isn't shown to stay at any of these temperatures, by any of the methods."}, "comparison": {"about": "These are calculated steps on ideal slabs, and no forecast of whether or where a film grows, even where the methods agree. A rule that we built on such steps called 22 of 50 published cases of selective deposition rightly (44%), where always saying “no selectivity” gets 25. What follows comes from the same states as the rates above. The precursor's uptake is how often an empty site gains it for at least a second. Where the bound molecule stays that long, every collision is assumed to count, less any that a calculated saddle before that state turns back. Otherwise it's the collisions times the chance of its likeliest reaction that leaves its central atom there. It has a range where a product can fall back or carry that atom off, or where the whole molecule, if it ignored its neighbours, would fill most sites but leaves within a second, as the further step that uses that state up takes a second or no time. Where r²SCAN+rVV10 has a by-product leave within that second, its calculated exit is the further step, and gives no range. By our own criterion the inhibitor stays where a lone molecule takes the layer's form within 100 s at 100 Pa, and then can't return to the gas within a second. A form that loses an H to a metal, or an acidic one to a bare metallic nitride's N or a metal's adsorbed O (whose hop to the metal is assumed), stays instead unless it's over 0.2 eV uphill in free energy, with that H adsorbed or gone as H₂ at 0.1 Pa, and always where we lack the H's energy. The layer is then taken to be complete, unless heat removes one of its molecules, or takes one over the top of a scission on a metal (other than a β hydrogen's), within a second, which may only thin it, and the precursor then has no rate. Nor has it where a form that wouldn't last crosses such a top, or loses one of two fragments other than H, sooner than it returns to the gas. Otherwise, where no form stays the surface is taken to be clean, though a few molecules may still break there, and where only another form does, whose layer wasn't calculated, the precursor has no rate. A layer is full by our own cut-off on what a further molecule gains, and a missing molecule's site is as it was before the inhibitor came. Further bonds, cross-links and reactions of a molecule's leftover ligands are left out, and only a few sorts of loss were searched. A form that has given off a by-product is assumed not to return, though on a hydroxylated oxide it might, by taking a neighbouring OH's proton.", "the_inhibitor's_fate": {"TiN(100)": {"r²SCAN+rVV10": ["reacts too slowly to stay", "reacts too slowly to stay", "doesn't stay"], "rev-vdW-DF2": ["reacts too slowly to stay", "doesn't stay", "doesn't stay"], "optB88-vdW": ["reacts too slowly to stay", "reacts too slowly to stay", "doesn't stay"]}, "Al₂O₃": {"r²SCAN+rVV10": ["doesn't stay", "doesn't stay", "doesn't stay"], "rev-vdW-DF2": ["doesn't stay", "doesn't stay", "doesn't stay"], "optB88-vdW": ["doesn't stay", "doesn't stay", "doesn't stay"], "HSE06-D3(BJ)": ["doesn't stay", "doesn't stay", "doesn't stay"], "ωB97M-V": ["doesn't stay", "doesn't stay", "doesn't stay"]}}, "log10_of_the_precursor's_uptake_on_TiN(100)_over_that_on_Al₂O₃": {"without the inhibitor": {"r²SCAN+rVV10": [0.0, 0.0, 0.0], "rev-vdW-DF2": [0.0, 0.0, 0.0], "optB88-vdW": [0.0, 0.0, 0.0], "spread": [0.0, 0.0, 0.0]}}, "at_400_C": {"the inhibitor": "By r²SCAN+rVV10, on TiN(100) the inhibitor reacts too slowly to stay, and on Al₂O₃ it doesn't stay. On TiN(100) the inhibitor would react in about 10^4.4 s, so a longer dose or a slightly lower barrier would leave some of it.", "without the inhibitor": "By r²SCAN+rVV10, on TiN(100) the precursor binds by 6.6 eV and stays, and is assumed to be taken up at every collision, which is an upper limit, as any barrier on its way in is left out. On Al₂O₃ the precursor is taken up by reacting (O–H* + MoCl₅ → O–MoCl₄* + HCl), at about 10^4 s⁻¹. On Al₂O₃ part of that reaction's way has no calculated top, so the rate may be too high. Its calculated uptake is within tenfold on the two by all 3 methods. It's over 1 s⁻¹ on both by all 3 methods."}}, "run_times": {"about": "Measured hours of all the calculations that this pair draws on, most of which other records share. A card is a GPU.", "programs": ["dft", "dft", "PET-MAD-S 1.6.0", "simple-dftd3 1.7"], "r²SCAN+rVV10": {"core_hours": 540.61}, "rev-vdW-DF2": {"core_hours": 42.99}, "optB88-vdW": {"core_hours": 48.35}, "HSE06-D3(BJ)": {"core_hours": 1.67, "card_hours": 0.1}, "ωB97M-V": {"core_hours": 0.76, "card_hours": 0.06}, "searches, and other runs": {"core_hours": 219.89, "card_hours": 0.12}}}